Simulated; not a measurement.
{"formula": "Ba2MnInSe5", "space_group": "Cmc2_1", "property": "plasma frequency and Fermi velocity", "method": {"name": "r²SCAN+rVV10", "program": "The DFT code and BoltzTraP2 26.3.1", "known_error": "In our tests on 28 metals, its plasma frequencies missed the measured ones by 13% in the median and were mostly too high, most of all in the magnets Fe and FeSn, at 1.7 and 2.6 times the measured."}, "notes": ["BoltzTraP2 interpolated the bands from 204 irreducible k-points. The sums over the Fermi surface are at 300 K, without spin–orbit coupling. The plasma frequency is Drude's, unscreened. All electrons are taken to have one mean free path λ, which isn't calculated. Correlations that make electrons heavier are left out.", "These are the figures of the magnetic order that is given, and can change much with that order.", "The remaining notes are on the crystal's structure and ground state.", "Without a U, r²SCAN+rVV10 can turn an insulating sulfide or selenide with moments into a metal, as r²SCAN did GaV₄S₈ in our tests, though most such metals had no gap in HSE06 either.", "r²SCAN+rVV10 can give a metal moments that are too large, or that the real one lacks, and can choose the wrong order."], "caution": "Some of these results are doubtful; see the notes after them.", "structure": {"cell": {"a": 4.217, "b": 18.743, "c": 12.894}, "sites": [["Ba", "4a", 0, 0.1183, 0], ["Ba", "4a", 0, 0.1271, 0.3726], ["Mn", "4a", 0, 0.4402, 0.2517], ["In", "4a", 0, 0.2121, 0.6631], ["Se", "4a", 0, 0.0487, 0.6545], ["Se", "4a", 0, 0.2921, 0.0253], ["Se", "4a", 0, 0.3131, 0.3111], ["Se", "4a", 0, 0.3515, 0.6851], ["Se", "4a", 0, 0.5, 0.4162]], "relaxed_in": "r²SCAN+rVV10", "starting_structure": "a calculated one from the Alexandria database"}, "values": {"plasma_frequency_eV": 1.08, "rms_fermi_velocity_1e5_m_per_s": 2.07, "resistivity_times_mean_free_path_1e-16_ohm_m2": 91.3, "lowest_plasma_frequency_eV": 0.41, "highest_plasma_frequency_eV": 1.64, "resistivity_times_mean_free_path_along_best_axis_1e-16_ohm_m2": 40.6, "resistivity_times_mean_free_path_along_worst_axis_1e-16_ohm_m2": 573, "spin_polarisation_of_current_percent": 100}, "ground_state": {"method": "r²SCAN+rVV10", "program": "dft", "energy_above_hull_meV_per_atom": 80, "magnetic_order": "ferromagnetic"}, "notes_on_the_results": {"notes": ["The plasma frequency is 1.64 eV along a, 0.80 along c and 0.41 along b, with a root mean square of 1.08.", "The resistivity times λ is 40.6 × 10⁻¹⁶ Ω m² along a, 153 along c and 573 along b, with a harmonic mean of 91.3.", "The mean plasma frequency is 1.08 eV for the majority spin and 0.00 eV for the minority spin, which add in squares. In these sums the two spins have 0.29 and 0.00 states per eV and atom. With one relaxation time, the current's spin polarisation is 100%, in favour of the majority spin.", "In this method it has few carriers, whose number rests on a slight overlap of the bands, so these figures are only rough."]}, "run_times": {"this_property": ["r²SCAN+rVV10 single point with band energies, 5 runs (18 atoms, 192 k-points, spin-polarised): from 80 s (bands at 34 k-points) to 4.8 min (bands at 320 k-points) on 16 vCPUs (AMD EPYC), summing to 16 min.", "BoltzTraP2, band interpolation and Boltzmann transport, 3 runs (18 atoms, 9 bands): from 4 s (34 irreducible k-points) to 4 s (204 irreducible k-points) on 4 vCPUs (AMD EPYC), summing to 12 s.", "Together these used 4.2 vCPU-hours."]}}